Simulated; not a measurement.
{"formula": "Sc6RuBi2", "space_group": "P-62m", "property": "relaxed structure and formation energy", "method": {"name": "r²SCAN", "program": "our DFT code", "known_error": "On compounds other than oxides and halides in our tests, it missed measured formation enthalpies by 0.06 eV per atom and volumes by 1.6% on average. Its competing phases and elements may have used one too. Put on one zero, their energies agreed within 0.13 meV per atom in nine of ten, but about one magnetic run in fifty ended in another state."}, "notes": ["A learned potential took the relaxation's first steps, and DFT finished it. No distortion of lower symmetry was looked for, except any that an order of spins or orbitals brings, so the crystal may be unstable against one.", "The values with spin–orbit coupling rest on a further run, with no atom moved and the spins started along c. All the others leave it out. In our tests on six compounds, our DFT code and VASP differed by 0.01 eV per atom on average in the coupling's effect on the formation energy.", "The hull is built from a list of measured and predicted phases of these elements, in the same method. Most of those were relaxed by a learned potential and then loosely by DFT, which in a few left the potential's cell as it was.", "In our tests the cohesive energies of 22 transition metals missed by 0.4 eV per atom on average, and a compound carries its elements' errors in proportion.", "Without spin–orbit coupling, which lowers free atoms of Tl, Pb, Bi and Po, the cohesive energy is too high.", "The states at the Fermi level are averaged over about 0.1 eV.", "A label such as Sc1 counts that element's sites, in the structure's order.", "The formation energy is relative to hcp Sc (ferromagnetic in r²SCAN, unlike the real metal; the moments lower that metal by about 40 meV per Sc atom), hcp Ru and rhombohedral Bi.", "Our list of phases has no other structure of this formula, so none was compared."], "caution": "Some of these results are doubtful; see the notes after them.", "structure": {"cell": {"a": 7.77, "c": 3.992}, "sites": [["Sc", "3f", 0.3858, 0, 0], ["Sc", "3g", 0.7682, 0, 0.5], ["Ru", "1a", 0, 0, 0], ["Bi", "2d", "1/3", "2/3", 0.5]], "relaxed_in": "r²SCAN", "before_relaxation": {"source": "a calculated one from the Open Quantum Materials Database", "space_group": "P-62m", "cell": {"a": 7.797, "c": 3.981}, "sites": [["Sc", "3f", 0.3844, 0, 0], ["Sc", "3g", 0.7675, 0, 0.5], ["Ru", "1a", 0, 0, 0], ["Bi", "2d", "1/3", "2/3", 0.5]]}}, "values": {"formation_energy_eV_per_atom": -0.606, "energy_above_hull_meV_per_atom": 3, "cohesive_energy_eV_per_atom": 4.5, "band_gap_eV": 0.0, "states_at_fermi_level_per_eV_per_atom": 0.7, "unenhanced_sommerfeld_coefficient_mJ_per_K2_per_mol_of_atoms": 1.65, "density_g_per_cm3": 6.28, "volume_Å3_per_atom": 23.19, "magnetic_order": "ferrimagnetic", "kind_of_order_is_decided_in_this_method": false, "net_moment_μB_per_formula_unit": 0.67, "formation_energy_with_spin_orbit_eV_per_atom": -0.586, "band_gap_with_spin_orbit_eV": 0.0, "states_at_fermi_level_with_spin_orbit_per_eV_per_atom": 0.7, "dimensions_of_bonding": 3, "is_polar": false, "nearest_neighbours_Å": {"Sc–Ru": 2.69, "Sc–Bi": 3.06}, "neighbours": {"Sc1": "1 Ru at 3.00 Å, 4 Bi at 3.13 Å and 6 Sc (4 at 3.29 and 2 at 3.58 Å)", "Sc2": "2 Ru at 2.69 Å (96° apart), 2 Bi at 3.06 Å and 8 Sc (2 at 3.12, 4 at 3.29 and 2 at 3.58 Å)", "Ru": "9 Sc (6 at 2.69 and 3 at 3.00 Å) [tricapped trigonal prism]", "Bi": "9 Sc (3 at 3.06 and 6 at 3.13 Å)"}, "shortest_distances_of_other_pairs_Å": {"Ru–Ru": 3.99, "Bi–Bi": 3.99}, "lowest_mixture_of_other_formulas": [{"formula": "Sc2Bi", "space_group": "P4/nmm", "share_of_atoms": 0.667, "formation_energy_eV_per_atom": -0.66, "structure_is_by_analogy": true}, {"formula": "Sc2Ru", "space_group": "I4/mmm", "share_of_atoms": 0.333, "formation_energy_eV_per_atom": -0.506, "structure_is_from": "OQMD"}], "energy_above_that_mixture_meV_per_atom": 3}, "notes_on_the_results": {"notes": ["The relaxed crystal is itself among the listed phases, one from OQMD.", "The magnetic order is undecided, since the lowest states are too close to rank with confidence. DFT often gives a metal weak moments that the real one lacks, so this one's may not be real."]}, "run_times": {"relaxation_and_ground_state": ["The learned potential PET-MAD, first guess at the structure, which DFT may not use (9 atoms): 15 s on 4 vCPUs (AMD EPYC).", "Our DFT code, r²SCAN single point, 17 runs: from 14 s (9 atoms, 250 k-points, light settings) to 5.2 min (18 atoms, 180 k-points, spin-polarised, light settings) on 4 vCPUs, summing to 28 min.", "Our DFT code, r²SCAN single point (18 atoms, 312 k-points, spin-polarised): 7 s on one H100 GPU.", "Our DFT code, r²SCAN relaxation (9 atoms, 250 k-points, spin-polarised, 7 steps): 2.0 min on 4 vCPUs (AMD EPYC).", "Our DFT code, r²SCAN single point with band energies (9 atoms, 624 k-points, bands at 259 k-points, spin-polarised): 5.5 min on 4 vCPUs (Intel Xeon 6975P-C).", "Our DFT code, r²SCAN single point with density of states (9 atoms, 128 k-points, 1,024-point k-mesh for the density of states, spin-polarised): 68 s on 4 vCPUs (AMD EPYC).", "Our DFT code, r²SCAN+SOC single point with density of states (9 atoms, 128 k-points, 1,024-point k-mesh for the density of states): 22 s on one H100 GPU.", "Together these used 2.5 vCPU-hours and 28 s of an H100."]}}